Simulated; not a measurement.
{"formula": "NH4NiPO4·6H2O", "space_group": "Pmn2_1", "property": "magnetic ground state among collinear orders", "method": {"name": "r²SCAN+U+rVV10 (U = 2.4 eV on Ni)", "program": "dft", "known_error": "On oxides and halides with a U in our tests, it told rightly whether a magnet has a net moment or is an antiferromagnet in 158 of 184, missed measured ordered moments by 0.3 μB on average, and gave an order to 10 of 11 that really have none. Its competing phases and elements may have used any of our builds. Put on one zero, their energies agreed within 0.13 meV per atom in nine of ten, but about one magnetic run in fifty ended in another state."}, "notes": ["The moments are spins alone, and a site's is that within a sphere whose radius is about 0.4 of its atom's shortest bond.", "This is the lowest state found from nine collinear starts.", "In our tests on oxides of divalent Mn or Ni, the gap in r²SCAN with a U was mostly too narrow, by up to 1.8 eV."], "caution": "Some of these results are doubtful; see the notes after them.", "values": {"magnetic_order": "ferromagnetic", "kind_of_order_is_decided_in_this_method": false, "net_moment_μB_per_formula_unit": 2.0, "magnetisation_T": 0.1, "site_moments_μB": {"Ni": 1.74}}, "structure": {"cell": {"a": 6.886, "b": 6.036, "c": 11.077}, "sites": [["N", "2a", 0, 0.1222, -0.0009], ["H", "2a", 0, 0.1415, 0.091], ["H", "2a", 0, 0.2731, 0.953], ["H", "2a", 0, 0.6825, 0.3942], ["H", "2a", 0, 0.7843, 0.5272], ["H", "4b", 0.1176, 0.5075, 0.2417], ["H", "4b", 0.1209, 0.0285, 0.9784], ["H", "4b", 0.1811, 0.6679, 0.9314], ["H", "4b", 0.1821, 0.8764, 0.7163], ["H", "4b", 0.1988, 0.2929, 0.5527], ["H", "4b", 0.2438, 0.8759, 0.23], ["Ni", "2a", 0, 0.1328, 0.3597], ["P", "2a", 0, 0.5002, 0.7325], ["O", "2a", 0, 0.4526, 0.2852], ["O", "2a", 0, 0.5203, 0.8714], ["O", "2a", 0, 0.7342, 0.6757], ["O", "2a", 0, 0.821, 0.4399], ["O", "4b", 0.1842, 0.3769, 0.6906], ["O", "4b", 0.2016, 0.0319, 0.2368], ["O", "4b", 0.2234, 0.231, 0.4705]], "relaxed_in": "r²SCAN+U+rVV10 (U = 2.4 eV on Ni)", "starting_structure": "a calculated one from the Materials Project"}, "ground_state": {"method": "r²SCAN+U+rVV10", "program": "dft", "energy_above_hull_meV_per_atom": 0}, "notes_on_the_results": {"notes": ["The lowest orders that were compared lie within 1 meV per magnetic atom of each other, so in this method the crystal would order only below about 10 K, if at all, unless other pairs of spins couple more strongly.", "The magnetic order is undecided, since the lowest states are too close to rank with confidence. One of them has opposed spins and no net moment, and the values are for another."]}}